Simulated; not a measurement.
{"formula": "BaY4Zn5", "space_group": "P4/mmm", "property": "optical response and colour of a metal", "method": {"name": "r²SCAN", "program": "dft", "known_error": "In our tests on 21 metals, its reflectance near 633 nm missed the measured one by 4 percentage points in the median, but by 19 to 28 in copper, TiN and AuAl₂, and in an earlier test by 38 in VN."}, "notes": ["The spectrum is that of independent particles, without local fields or spin–orbit coupling. The free electrons' damping isn't calculated, but taken as 0.1 eV. The transitions between bands are smeared by 0.1 eV, and their lifetimes, which would smooth peaks and dips, are left out.", "A reflectance is a flat surface's at normal incidence, and the colour is that of its mirror reflection in daylight. They and ε are means over polarisations. The film is free-standing and has that mean ε, and the sunlight is AM1.5G. The sphere is far smaller than the wavelength, and a value for a range is a mean over photon energy. The dip is the lowest clear local minimum from 390 to 750 nm, and its place is only rough.", "The lowest plasmon is taken as the first energy at which ε₁ rises through zero with an ε₂ under 2, or under 5 if that zero is sharp. The strongest peak of energy loss can lie far higher. Over 8 eV ε₁ often grazes zero, so the plasmon can be many eV wide, and another zero could have counted. Its energy hasn't been tested against measurement."], "structure": {"cell": {"a": 3.634, "c": 18.444}, "sites": [["Ba", "1a", 0, 0, 0], ["Y", "2g", 0, 0, 0.2151], ["Y", "2g", 0, 0, 0.4053], ["Zn", "1d", 0.5, 0.5, 0.5], ["Zn", "2h", 0.5, 0.5, 0.1301], ["Zn", "2h", 0.5, 0.5, 0.309]], "relaxed_in": "r²SCAN", "starting_structure": "a guess, made by putting other elements into a structure that a learned potential had relaxed, and scaling its cell"}, "values": {"unscreened_plasma_energy_of_free_electrons_eV": 3.52, "least_unscreened_plasma_energy_over_polarisations_eV": 2.42, "polarisation_of_plasmon_and_onset": "across c", "lowest_plasmon_eV": 11.71, "interband_onset_eV": null, "reflectance_percent": {"450 nm": 50, "550 nm": 50, "633 nm": 52, "650 nm": 51}, "permittivity_at_633_nm": {"ε1": 0.15, "ε2": 18}, "dip_in_reflectance": {"wavelength_nm": 400, "reflectance_percent": 48}, "interband_ε2": {"0.5 eV": 49, "0.75 eV": 30, "1 eV": 19, "1.25 eV": 18, "1.5 eV": 18, "2 eV": 17, "3 eV": 12, "5 eV": 4.7}, "colour_CIELAB": {"L*": 77, "a*": 0, "b*": 1, "C*": 1}, "sunlight_absorbed_by_an_opaque_piece_percent": 45, "daylight_through_a_10_nm_film_percent": 28, "width_of_hyperbolic_range_eV": 0.0, "absorption_of_a_small_sphere_in_water_um2_per_um3": {"400 to 700 nm": 18, "700 to 1350 nm": 7.3}, "mean_interband_ε2_from_800_to_2500_nm": 24}, "ground_state": {"method": "r²SCAN", "program": "dft", "energy_above_hull_meV_per_atom": 44, "magnetic_order": "none"}, "notes_on_the_results": {"notes": ["The free electrons' plasma energy is 3.52 eV (4.0 across c and 2.4 along c). The plasmon is given for light polarised across c, where the crystal conducts best. That polarisation's ε₁ first rises through zero at 1.30 eV, but with an ε₂ of 18 that is too damped to count as a plasmon. The lowest zero that is sharp, or has little loss, is the plasmon at 11.71 eV.", "For light polarised across c, the ε₂ of the transitions between bands is already over 1 at 0.3 eV, the lowest energy that is looked at, so no onset is given. A clear window, in which it stays under 1 just above the plasmon, is looked for only where the plasmon lies under 5 eV.", "At 633 nm, by axis, ε is −0.29 + 18i across c and 1.0 + 18i along c.", "The absorption of a small sphere of it in water has no strong, clear peak between 0.5 and 5 eV, but rises to 102 μm² per μm³ by 5 eV. The sphere's plasmon needs ε₁ near −3.5 and a small ε₂.", "From 1.69 eV to 2.07 eV, ε₁ is negative for one polarisation and positive for another, and that is the widest of several such stretches. But to count as hyperbolic it has to be larger in size than ε₂ in both, and no such range is 0.05 eV wide. Within that stretch it comes nearest at 1.76 eV, where ε is −0.55 + 19i across c and 2.7 + 17i along c."]}, "run_times": {"this_property": ["r²SCAN single point with independent-particle optics (10 atoms, 288 k-points, 154 bands, k·p interpolation between the k-points): 1.8 min on 4 vCPUs (AMD EPYC)."]}}